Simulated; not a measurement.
{"formula": "Ba3As2O", "space_group": "Pbam", "property": "spin–orbit splittings at the band edges", "method": {"name": "r²SCAN with spin–orbit coupling", "program": "dft", "known_error": "In our tests on 11 semiconductors with no atom heavier than tellurium, r²SCAN's split-off energies were typically 5% under the measured ones (in Carrier and Wei, arXiv:cond-mat/0403409), while its gaps are usually too narrow, and its spin splittings have had only one test against measurement (Sakano et al., arXiv:1205.3005)."}, "notes": ["The bands, and so the gap, were made self-consistent with spin–orbit coupling, with no atom moved.", "The crystal has an inversion, which with time reversal keeps every level twofold, so no band's spins are split.", "Coordinates of k are in the reciprocal axes of the conventional cell."], "caution": "The crystal's structure or ground state is in some doubt; see the notes after the results.", "values": {"r²SCAN_gap_without_the_coupling_eV": 0.72, "r²SCAN_gap_with_the_coupling_eV": 0.72, "valence_top_at": "Γ", "conduction_bottom_at": "near k = (0.29, 0.46, 0)", "valence_spin_splitting_meV": 0, "valence_spin_splitting_coefficient_α_eV_Å": 0, "conduction_spin_splitting_meV": 0, "conduction_spin_splitting_coefficient_α_eV_Å": 0}, "structure": {"cell": {"a": 11.675, "b": 11.767, "c": 5.001}, "sites": [["Ba", "4g", 0.0178, 0.1754, 0], ["Ba", "4g", 0.1798, 0.5063, 0], ["Ba", "4h", 0.2415, 0.7453, 0.5], ["As", "4h", 0.0131, 0.3953, 0.5], ["As", "4h", 0.1054, 0.9887, 0.5], ["O", "4g", 0.2359, 0.2099, 0]], "relaxed_in": "r²SCAN+rVV10", "starting_structure": "a guess, made by putting other elements into another crystal's structure, and relaxing or resizing it with learned potentials"}, "ground_state": {"method": "r²SCAN+rVV10", "program": "dft", "energy_above_hull_meV_per_atom": 0, "magnetic_order": "none"}, "notes_on_the_results": {"notes": ["Without the coupling, neither edge is a threefold level that lies clear of the other bands, so no split-off energy is given.", "The remaining notes are on the crystal's structure and ground state.", "At its size, the gap in r²SCAN+rVV10 is typically 20 to 40% too narrow, by our tests, and can be under half the real one."]}, "run_times": {"this_property": ["r²SCAN single point (24 atoms, 12 k-points): 26 s on 4 vCPUs (AMD EPYC).", "r²SCAN single point (24 atoms, 72 k-points): 21 s on 16 vCPUs (AMD EPYC).", "r²SCAN single point with band energies, 3 runs (24 atoms, 32 k-points): from 16 s (bands at 20 k-points) to 33 s (bands at 65 k-points) on 16 vCPUs (AMD EPYC), summing to 68 s.", "r²SCAN+SOC single point with band energies (24 atoms, 24 k-points, with a search for the band edges over many further k-points): 45 s on 16 vCPUs (AMD EPYC).", "Together these used 37 vCPU-minutes."]}}